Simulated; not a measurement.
{"formula": "Co5RhS8", "space_group": "F-43m", "property": "electric field gradients and quadrupole couplings", "method": {"name": "r²SCAN", "program": "dft", "known_error": "In our tests on 74 crystals, none a known magnet or with a U, 83 quadrupole couplings lay typically 10% from the measured ones, but small ones can be far off, and in four salts with nearly degenerate d orbitals Fe's Mössbauer splittings were mostly 1.6 to 3 times too large."}, "notes": ["The gradients are for atoms at rest. Vzz is the tensor's principal value of largest size. A coupling is the size of eQVzz/h, for the isotope's tabulated quadrupole moment Q (Stone, IAEA, INDC(NDS)-0833, 2021). A site's number counts its element's sites in the structure's order.", "The gradients are those of the magnetic state, whose order, uneven filling of the orbitals or slight distortion can give a site a gradient or an asymmetry that the structure's symmetry forbids. Where it makes a site's atoms differ, the largest is given. An NQR line leaves out the hyperfine field of that order, which would split it.", "The remaining notes are on the crystal's structure and ground state.", "r²SCAN's large moments can open a gap in a chalcogenide or pnictide of Fe, Co or Ni that is really a metal, as FeSe is, though a real gap may also be over twice as wide.", "r²SCAN can choose the wrong magnetic order, or give one to a crystal that really has none."], "values": {"sites": {"Co1": {"Vzz_1e21_V_per_m2": 0.0}, "Co2": {"Vzz_1e21_V_per_m2": -1.73, "asymmetry": 0.0, "Vzz_axis": "along ⟨111⟩", "isotope": "59Co", "quadrupole_coupling_size_MHz": 17.6, "highest_NQR_line_MHz": 3.77}, "Rh": {"Vzz_1e21_V_per_m2": 0.0}, "S1": {"Vzz_1e21_V_per_m2": 3.99, "asymmetry": 0.0, "isotope": "33S", "quadrupole_coupling_size_MHz": 6.7, "highest_NQR_line_MHz": 3.35}, "S2": {"Vzz_1e21_V_per_m2": 0.63, "asymmetry": 0.0, "isotope": "33S", "quadrupole_coupling_size_MHz": 1.06, "highest_NQR_line_MHz": 0.531}}}, "structure": {"cell": {"a": 9.457}, "sites": [["Co", "4a", 0, 0, 0], ["Co", "16e", 0.625, 0.625, 0.625], ["Rh", "4c", 0.25, 0.25, 0.25], ["S", "16e", 0.3887, 0.3887, 0.3887], ["S", "16e", 0.864, 0.864, 0.864]], "relaxed_in": "r²SCAN", "starting_structure": "a calculated one from the Alexandria database"}, "ground_state": {"method": "r²SCAN", "program": "dft", "energy_above_hull_meV_per_atom": 57, "magnetic_order": "ferrimagnetic"}, "notes_on_the_results": {"notes": ["By Löwdin's projections, Co2's d orbitals hold 7.78 electrons, and dxy + dx²−y² − (dxz + dyz)/2 − dz² is −0.02, with z along the axis of Vzz. These counts move charge from anions to cations, so they compare only between sites with like neighbours, and to about 0.03 electron. A positive imbalance makes Vzz more positive, but uneven p orbitals, which aren't counted, often outweigh it."]}, "run_times": {"this_property": ["r²SCAN single point with electric field gradients (14 atoms, 1,024 k-points, spin-polarised): 30 s on 16 vCPUs (AMD EPYC).", "r²SCAN single point with electric field gradients (14 atoms, 432 k-points, spin-polarised): 73 s on 4 vCPUs (AMD EPYC).", "r²SCAN single point (14 atoms, 432 k-points, spin-polarised): 79 s on 4 vCPUs (AMD EPYC).", "Together these used 18 vCPU-minutes."]}}